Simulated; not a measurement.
{"material": "amorphous Si₅₀N₃₉H₁₁ at 2.552 g/cm³", "nominal_atomic_percent": {"H": 11.0, "N": 39.0, "Si": 50.0}, "how_its_cells_were_made": "Learned potentials (NEPs) cooled 6 melts of about 108 atoms (starting temperature 3600 to 4000 K) at 7.9 to 35 K/ps, at the stated density. Of several coolings of each, the amorphous one of lowest energy was annealed by the learned potential PET-MAD. The amorphous ones were 5 from NEP89 and 1 from the NEP fitted to PBEsol. VASP, in r²SCAN+rVV10 without spin, then relaxed each glass's atoms at 0 K. Springs hindered gas molecules from forming while it was hot. The density is an input. So fast a quench leaves far more dangling bonds than a real film has, and the composition may really crystallise or unmix.", "cell": "Number 2 of 6. One cell's values scatter about the glass's.", "atoms_in_the_cell": {"H": 12, "N": 42, "Si": 54}, "structure": {"method": "A learned potential's quench, last relaxed in r²SCAN+rVV10 by our DFT code.", "cubic_cell_side_angstrom": 11.127, "positions_angstrom": {"H": [[1.49, 1.31, 4.08], [2.58, 10.78, 3.36], [3.49, 1.14, 3.47], [7.33, 7.07, 6.42], [9.19, 5.89, 0.18], [9.96, 3.42, 10.48], [0.71, 6.99, 10.76], [3.14, 8.15, 8.82], [3.37, 0.61, 5.79], [3.72, 5.55, 6.35], [3.36, 0.12, 8.92], [5.18, 8.0, 9.18]], "N": [[2.49, 10.04, 2.67], [1.98, 7.45, 2.13], [2.51, 10.72, 8.73], [1.55, 5.12, 3.89], [2.78, 0.74, 0.44], [5.28, 1.98, 0.82], [3.29, 6.26, 10.9], [9.61, 0.7, 2.48], [4.64, 1.47, 9.37], [3.02, 9.1, 0.1], [4.4, 5.52, 3.85], [7.18, 8.47, 8.14], [0.68, 2.43, 1.04], [3.24, 3.38, 8.07], [3.2, 3.19, 5.17], [10.15, 8.13, 7.06], [9.2, 8.32, 4.39], [10.5, 6.45, 2.44], [1.33, 1.88, 9.52], [3.31, 3.38, 2.44], [10.97, 11.12, 8.12], [10.89, 3.14, 4.83], [5.19, 4.83, 1.18], [9.19, 9.61, 9.29], [8.58, 10.24, 6.59], [5.13, 10.47, 1.43], [0.91, 8.32, 4.67], [1.27, 4.81, 9.45], [6.8, 11.08, 10.31], [0.73, 8.79, 9.32], [5.4, 4.37, 9.45], [8.66, 9.93, 0.85], [11.07, 10.99, 11.07], [1.18, 4.6, 6.68], [10.86, 9.22, 2.3], [1.33, 5.0, 1.15], [10.3, 5.96, 5.3], [7.31, 8.2, 10.86], [4.8, 7.6, 1.85], [1.43, 1.79, 6.73], [3.17, 3.42, 10.86], [10.54, 0.43, 5.34]], "Si": [[1.34, 0.79, 8.14], [5.88, 0.31, 8.87], [3.3, 7.59, 0.96], [4.39, 4.88, 10.82], [5.55, 9.13, 7.91], [1.06, 6.04, 2.49], [5.88, 9.78, 4.59], [0.39, 4.73, 5.13], [3.11, 4.34, 3.87], [8.23, 9.74, 4.91], [6.85, 5.66, 6.41], [5.09, 3.24, 2.0], [3.97, 1.78, 10.91], [2.06, 3.47, 1.28], [3.94, 1.58, 4.81], [8.33, 1.75, 1.77], [0.59, 1.65, 5.19], [7.02, 3.02, 3.39], [6.86, 5.19, 8.77], [10.13, 3.15, 0.86], [9.68, 7.97, 2.72], [7.96, 9.8, 10.44], [9.1, 2.96, 4.99], [2.4, 9.2, 9.57], [8.78, 9.0, 7.73], [1.3, 8.82, 2.98], [9.78, 0.36, 6.91], [4.39, 8.48, 5.9], [0.56, 7.8, 7.86], [6.73, 7.44, 9.47], [7.82, 8.47, 1.42], [2.32, 3.29, 6.65], [1.58, 5.82, 10.78], [7.56, 5.43, 2.97], [1.12, 1.14, 11.1], [3.37, 10.42, 1.2], [6.34, 0.57, 0.83], [0.35, 5.37, 8.05], [8.68, 5.24, 5.01], [10.78, 10.13, 9.53], [9.16, 4.3, 8.65], [5.36, 6.03, 2.45], [4.88, 2.97, 8.43], [5.73, 9.05, 2.32], [6.5, 1.8, 7.11], [2.14, 3.36, 9.4], [1.93, 8.81, 6.07], [6.2, 1.17, 4.84], [8.71, 2.46, 7.27], [4.75, 6.17, 5.46], [9.41, 5.35, 1.57], [10.14, 10.53, 1.43], [9.19, 0.61, 4.17], [10.46, 7.71, 5.37]]}}, "density": {"method": "It's an input.", "g_per_cm3": 2.55}, "pressure": {"method": "The static pressure at that density, in r²SCAN+rVV10 by our DFT code.", "known_error": "It was within 1.5 GPa of VASP's in 19 films. It depends on the quench, and isn't a prediction of a deposited film's stress.", "gpa": -2.3}, "thermal_conductivity": {"method": "Calculated by the harmonic theory of Allen and Feldman, in r²SCAN+rVV10 without spin, by our plane-wave PAW DFT code. That relaxed the cell's atoms again at its volume, to 0.003 eV/Å, and found its force constants by perturbation theory, at 500 eV and the k-point (¼, ¼, ¼). They were interpolated to 4×4×4 wavevectors. The long-ranged forces of the Born charges are left out in this cell, where the filled and empty levels at that k-point, which may be a defect's, lie within 0.5 eV, and the levels there are smeared by 0.05 eV. A mode's diffusivity sums its couplings to the others by the heat flux, and we gave that sum's delta function a Gaussian's standard deviation of 1.5 meV, which is four spacings of the lower half of the modes. The modes have Bose–Einstein statistics, and the structure is frozen at every temperature. Anharmonicity, the long free paths of sound waves, any electrons' heat and a film's interfaces are left out.", "known_error": "It failed its check, and can read far too low. For 17 films of silicon nitride, silicon and carbon at room temperature, it gave a median 0.7 of the measured value, and 0.4 to 1.0 for eight in ten. It told them apart no better than one constant does. Hydrogenated silicon came out at a third of the measured value, and a bulk diamond-like carbon at under a tenth. Three carbon films read 0.8 to 1.5 at room temperature, and 0.4 to 0.9 at 100 K.", "cautions": ["Some of these results are doubtful; see the notes after them."], "at_300_k_w_per_m_k": 0.938, "along_x_y_and_z_at_300_k_w_per_m_k": [0.917, 0.938, 0.96], "by_temperature_w_per_m_k": {"100 K": 0.416, "150 K": 0.624, "200 K": 0.769, "250 K": 0.868, "300 K": 0.938, "400 K": 1.03, "500 K": 1.08, "600 K": 1.11}, "notes_on_the_results": {"cautions": ["In this cell, halving or doubling the Gaussian changes the value at 100 K by 16%."]}}, "run_times": ["r²SCAN+rVV10 relaxation, perturbation theory and Allen–Feldman sums in our DFT code (108 atoms): 599 s on 16 vCPUs (AMD EPYC)."]}